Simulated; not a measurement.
{"formula": "ScRh6Ir", "space_group": "P4/mmm", "property": "orbital make-up of the electronic states", "method": {"name": "r²SCAN, with Löwdin's projections of the states", "program": "our DFT code", "known_error": "In our tests on 61 crystals, our DFT code and VASP agreed within 0.05 eV on a centre and 1 point on a share nine times in ten, but another choice of orbitals often changes a share by 10 to 60% of itself, and typically moves a centre by 0.1 eV, or by 0.3 for an early metal's d and 0.7 for a metal's p."}, "notes": ["Our DFT code projects the states on free atoms' orbitals, made orthogonal by Löwdin's method, and our own script averages over energy, so counts and shares are approximate.", "A shell's centre is the mean energy of the middle 80% of its filled states, over all its element's atoms, and its marks are the means around their 10% and 90% points. Its count includes its share of the bonds, so a formally empty shell has one too.", "Energies are from the Fermi level, and states are counted down to −12 eV, or −17 for Sc 3d. A shell may have gaps between its marks, so its centre is a mean and needn't be a level. Weight in a distant band can pull a mark far out, and the centre too.", "Densities of states are of both spins, and are converged to about 5%, except beside narrow peaks and in dips. Those at the Fermi level are averaged over about 0.1 eV, so beside a steep edge they take in its tail.", "The rest of the states lies in shells that aren't named, such as most elements' outer s, or in no orbital, as between the atoms. Most metals' empty p shells aren't projected on, so their neighbours' counts and shares take in part of that weight.", "The d shell of Sc is wide enough to take in part of the neighbours' states, so its weight in the filled states and at the Fermi level can be too high.", "These states are calculated without spin–orbit coupling, which would split Ir 5d."], "structure": {"cell": {"a": 5.432, "c": 3.884}, "sites": [["Sc", "1a", 0, 0, 0], ["Rh", "2f", 0, 0.5, 0], ["Rh", "4k", 0.2573, 0.2573, 0.5], ["Ir", "1c", 0.5, 0.5, 0]], "relaxed_in": "r²SCAN", "starting_structure": "a calculated one from the Alexandria database"}, "values": {"filled_shells": {"Sc 3d": {"electrons_per_atom": 1.8, "centre_eV": -2.65, "lower_mark_eV": -5.0, "upper_mark_eV": -0.6}, "Rh 4d": {"electrons_per_atom": 8.2, "centre_eV": -2.92, "lower_mark_eV": -5.3, "upper_mark_eV": -0.8}, "Ir 5d": {"electrons_per_atom": 7.8, "centre_eV": -3.67, "lower_mark_eV": -5.7, "upper_mark_eV": -0.7}}, "states_at_the_fermi_level_per_eV_per_atom": 0.99, "mean_states_per_eV_per_atom_in_ranges_from_the_fermi_level": {"−1.5 to 0 eV": 1.2, "−0.3 to 0 eV": 1.01, "0 to 0.3 eV": 1.21, "0 to 1.5 eV": 0.84}, "shares_at_the_fermi_level_percent": {"Rh 4d": 69, "Ir 5d": 21, "Sc 3d": 4, "the rest": 6}, "states_at_the_fermi_level_per_eV_per_atom_of_its_element": {"Sc 3d": 0.32, "Rh 4d": 0.92, "Ir 5d": 1.68}}, "ground_state": {"method": "r²SCAN", "program": "our DFT code", "energy_above_hull_meV_per_atom": 86, "magnetic_order": "none"}, "notes_on_the_results": {"notes": ["Within 1.5 eV of the Fermi level the density of states, per eV and atom and averaged over about 0.1 eV, is highest (1.78) at −1.35 eV. Within 1.5 eV of the Fermi level it is lowest (0.24) at +1.45 eV.", "The remaining notes are on the crystal's structure and ground state.", "The crystal lies 86 meV per atom above another structure of this formula, one from OQMD in space group Fm-3m."]}, "run_times": {"this_property": ["Our DFT code, r²SCAN single point with density of states (8 atoms, 441 k-points, 2,448-point k-mesh for the density of states): 81 s on 4 vCPUs (Intel Xeon)."]}}